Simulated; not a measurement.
{"formula": "Ni6AlGe", "space_group": "P4/mmm", "property": "optical response and colour of a metal", "method": {"name": "r²SCAN", "program": "dft", "known_error": "In our tests on 21 metals, its reflectance near 633 nm missed the measured one by 4 percentage points in the median, but by 19 to 28 in copper, TiN and AuAl₂, and in an earlier test by 38 in VN."}, "notes": ["The spectrum is that of independent particles, without local fields or spin–orbit coupling. The free electrons' damping isn't calculated, but taken as 0.1 eV. The transitions between bands are smeared by 0.1 eV, and their lifetimes, which would smooth peaks and dips, are left out.", "A reflectance is a flat surface's at normal incidence, and the colour is that of its mirror reflection in daylight. They and ε are means over polarisations. The film is free-standing and has that mean ε, and the sunlight is AM1.5G. The sphere is far smaller than the wavelength, and a value for a range is a mean over photon energy.", "The lowest plasmon is taken as the first energy at which ε₁ rises through zero with an ε₂ under 2, or under 5 if that zero is sharp. The strongest peak of energy loss can lie far higher. Over 8 eV ε₁ often grazes zero, so the plasmon can be many eV wide, and another zero could have counted. Its energy hasn't been tested against measurement."], "caution": "The crystal's structure or ground state is in some doubt; see the notes after the results.", "structure": {"cell": {"a": 3.636, "c": 6.666}, "sites": [["Ni", "1a", 0, 0, 0], ["Ni", "1d", 0.5, 0.5, 0.5], ["Ni", "4i", 0, 0.5, 0.2481], ["Al", "1b", 0, 0, 0.5], ["Ge", "1c", 0.5, 0.5, 0]], "relaxed_in": "r²SCAN", "starting_structure": "a calculated one from the Open Quantum Materials Database"}, "values": {"unscreened_plasma_energy_of_free_electrons_eV": 4.5, "least_unscreened_plasma_energy_over_polarisations_eV": 3.75, "polarisation_of_plasmon_and_onset": "along c", "lowest_plasmon_eV": 18.67, "interband_onset_eV": null, "reflectance_percent": {"450 nm": 54, "550 nm": 61, "633 nm": 64, "650 nm": 65}, "permittivity_at_633_nm": {"ε1": -9.5, "ε2": 19}, "interband_ε2": {"0.5 eV": 52, "0.75 eV": 45, "1 eV": 46, "1.25 eV": 40, "1.5 eV": 30, "2 eV": 18, "3 eV": 8.8, "5 eV": 8.4}, "plasmonic_quality_−ε1/ε2_at_633_nm": 0.5, "colour_CIELAB": {"L*": 82, "a*": 0, "b*": 7, "C*": 7}, "sunlight_absorbed_by_an_opaque_piece_percent": 36, "daylight_through_a_10_nm_film_percent": 27, "width_of_hyperbolic_range_eV": 0.0, "absorption_of_a_small_sphere_in_water_um2_per_um3": {"400 to 700 nm": 21, "700 to 1350 nm": 4.1}, "mean_interband_ε2_from_800_to_2500_nm": 42}, "ground_state": {"method": "r²SCAN", "program": "dft", "energy_above_hull_meV_per_atom": 41, "magnetic_order": "none"}, "notes_on_the_results": {"notes": ["The free electrons' plasma energy is 4.50 eV (3.7 across c and 5.7 along c). The plasmon is given for light polarised along c, where the crystal conducts best. That polarisation's ε₁ first rises through zero at 3.67 eV, but with an ε₂ of 6.6 that is too damped to count as a plasmon. The lowest zero that is sharp, or has little loss, is the plasmon at 18.67 eV.", "Up to 8 eV, the mean ε₂ of the transitions between bands has a local peak of 9.3 at 5.7 eV. For light polarised along c, the ε₂ of the transitions between bands is already over 1 at 0.3 eV, the lowest energy that is looked at, so no onset is given. A clear window, in which it stays under 1 just above the plasmon, is looked for only where the plasmon lies under 5 eV.", "Between 0.5 and 5 eV, a small sphere of it in water absorbs with its most prominent peak at 3.52 eV, where its cross-section for each volume is 49 μm² per μm³ and ε is −0.80 + 6.5i. The sphere's plasmon needs ε₁ near −3.5 and a small ε₂.", "From 0.64 eV to 0.98 eV, ε₁ is negative for one polarisation and positive for another, and that is the widest of several such stretches. But to count as hyperbolic it has to be larger in size than ε₂ in both, and no such range is 0.05 eV wide. Within that stretch it comes nearest at 0.80 eV, where ε is 8.4 + 56i across c and −34 + 37i along c.", "The remaining notes are on the crystal's structure and ground state.", "The crystal's relaxation moved far from the starting structure.", "The crystal lies 41 meV per atom above another structure of this formula, one from the Materials Project in space group P4/mmm too but with its atoms arranged differently."]}, "run_times": {"this_property": ["r²SCAN single point with independent-particle optics (8 atoms, 648 k-points, 324-point k-mesh for the optics, 125 bands, k·p interpolation between the k-points): 2.7 min on 4 vCPUs (Intel Xeon)."]}}